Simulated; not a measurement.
{"formula": "Ca3Pd7Zn2", "space_group": "R-3m", "property": "electric field gradients and quadrupole couplings", "method": {"name": "r²SCAN", "program": "our DFT code", "known_error": "In our tests on 74 crystals, 83 quadrupole couplings of various elements lay typically 10% from the measured ones, and within 25% four times in five, though small ones can be far off."}, "notes": ["The gradients are for atoms at rest. Vzz is the tensor's principal value of largest size. A coupling is the size of eQVzz/h, for the isotope's tabulated quadrupole moment Q (Stone, IAEA, INDC(NDS)-0833, 2021). A site's number counts its element's sites in the structure's order."], "caution": "Some of these results are doubtful; see the notes after them.", "structure": {"cell": {"a": 5.491, "c": 25.113}, "sites": [["Ca", "3a", 0, 0, 0], ["Ca", "6c", 0, 0, 0.1403], ["Pd", "3b", 0, 0, 0.5], ["Pd", "18h", 0.1658, 0.8342, 0.254], ["Zn", "6c", 0, 0, 0.3335]], "relaxed_in": "r²SCAN", "starting_structure": "a guess, made by putting other elements into another crystal's structure, and relaxing or resizing it with learned potentials"}, "values": {"sites": {"Ca1": {"Vzz_1e21_V_per_m2": 1.19, "asymmetry": 0.0, "isotope": "43Ca", "quadrupole_coupling_size_MHz": 1.18, "highest_NQR_line_MHz": 0.252}, "Ca2": {"Vzz_1e21_V_per_m2": 0.2, "asymmetry": 0.0, "isotope": "43Ca", "quadrupole_coupling_size_MHz": 0.197, "highest_NQR_line_MHz": 0.042}, "Pd1": {"Vzz_1e21_V_per_m2": -9.9, "asymmetry": 0.0, "isotope": "105Pd", "quadrupole_coupling_size_MHz": 158, "highest_NQR_line_MHz": 47.4}, "Pd2": {"Vzz_1e21_V_per_m2": -11.5, "asymmetry": 0.06, "isotope": "105Pd", "quadrupole_coupling_size_MHz": 183, "highest_NQR_line_MHz": 54.8}, "Zn": {"Vzz_1e21_V_per_m2": -7.34, "asymmetry": 0.0, "Vzz_axis": "along c", "isotope": "67Zn", "quadrupole_coupling_size_MHz": 21.7, "highest_NQR_line_MHz": 6.5}}}, "ground_state": {"method": "r²SCAN", "program": "our DFT code", "energy_above_hull_meV_per_atom": 0, "magnetic_order": "none"}, "notes_on_the_results": {"notes": ["The gradient at Pd1 and Pd2 is what is left of large parts that cancel. In our repeats of gradients over 0.3 × 10²¹ V/m² that passed our other checks, our DFT code's and VASP's sizes differed by over a quarter at 3 of 36 sites of Pd and 12 of 55 of Pt.", "At Ca1, Ca2, Pd1 and Pd2, a coarser mesh of k-points may change the gradient by up to a quarter, or by 0.04 × 10²¹ V/m² where it is small."]}, "run_times": {"this_property": ["Our DFT code, r²SCAN single point with electric field gradients (12 atoms, 864 k-points): 20 s on 16 vCPUs (Intel Xeon).", "Our DFT code, r²SCAN single point with electric field gradients (12 atoms, 500 k-points): 17 s on 4 vCPUs (AMD EPYC).", "Together these used 6.5 vCPU-minutes."]}}